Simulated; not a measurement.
{"formula": "BiGaO3", "space_group": "Cm", "property": "band gap under pressure", "method": {"name": "r²SCAN, from cells of slightly less and more volume with the shape and atoms relaxed, at 0 K", "program": "dft", "known_error": "In our tests of r²SCAN on nine mostly stiff crystals without moments, the gap's dE/d ln V was on average 1.0 eV from the measured one and its dE/dP 7 meV per GPa, though a soft crystal's error per GPa can be many times that."}, "notes": ["The slopes leave out spin–orbit coupling, which can change them.", "The remaining notes are on the crystal's structure and ground state.", "With spin–orbit coupling a gap in r²SCAN is usually too narrow, so it needn't be nearer the real one than the gap without."], "caution": "Some of these results are doubtful; see the notes after them.", "values": {"gap_slope_with_pressure_meV_per_GPa": -33.6, "gap_slope_with_log_volume_eV": 2.79, "least_direct_gap_slope_with_log_volume_eV": 2.6, "hydrostatic_bulk_modulus_GPa": 82.9}, "structure": {"cell": {"a": 5.256, "b": 5.232, "c": 4.744, "beta": 92.81}, "sites": [["Bi", "2a", 0, 0, 0], ["Ga", "2a", 0.4519, 0, 0.5629], ["O", "2a", 0.4249, 0, 0.178], ["O", "4b", 0.1993, 0.247, 0.6998]], "relaxed_in": "r²SCAN", "starting_structure": "a calculated one from the Open Quantum Materials Database"}, "ground_state": {"method": "r²SCAN", "program": "dft", "energy_above_hull_meV_per_atom": 28, "band_gap_eV": 2.67, "band_gap_with_spin_orbit_eV": 2.38, "magnetic_order": "none"}, "notes_on_the_results": {"notes": ["With 2% less and more volume (steps of 0.02 in ln V), and the shape and atoms relaxed, the pressure changes by +1.75 and −1.57 GPa, which is a bulk modulus of 82.9 GPa. Each 1% of volume changes a by 0.24%, b by 0.20% and c by 0.58%, and the angles too.", "The r²SCAN gap changes by −56 meV when squeezed and by +55 meV when stretched, so dE/d ln V is 2.79 eV and dE/dP is −33.6 meV per GPa.", "The least direct gap changes by −54 meV when squeezed and by +50 meV when stretched, so its dE/d ln V is 2.60 eV and its dE/dP is −31.4 meV per GPa.", "In this method a strain lowers the structure's energy, so it is mechanically unstable, and these results are for it with its symmetry kept.", "The remaining notes are on the crystal's structure and ground state.", "The crystal's relaxation moved far from the starting structure.", "Another structure of this formula, a measured one (COD 4002370) in space group Pcca, lies 13 meV per atom below the crystal.", "Without spin–orbit coupling, a wide gap in r²SCAN of an oxide of Bi is typically within about 10% of the measured edge of absorption."]}, "run_times": {"this_property": ["r²SCAN relaxation in a fixed cell, 9 runs (5 atoms, 605 k-points): from 8 s (4 steps) to 19 s (5 steps) on 16 vCPUs (AMD EPYC), summing to 2.0 min.", "r²SCAN single point with band energies, 3 runs (5 atoms, bands at 109 k-points): from 8 s (147 k-points) to 9 s (144 k-points) on 4 vCPUs (AMD EPYC), summing to 26 s.", "Together these used 33 vCPU-minutes."]}}